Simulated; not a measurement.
{"formula": "Na3PO3Se", "space_group": "R3c", "property": "spin–orbit splittings at the band edges", "method": {"name": "r²SCAN with spin–orbit coupling", "program": "dft", "known_error": "In our tests on 11 semiconductors with no atom heavier than tellurium, r²SCAN's split-off energies were typically 5% under the measured ones (in Carrier and Wei, arXiv:cond-mat/0403409), while its gaps are usually too narrow, and its spin splittings have had only one test against measurement (Sakano et al., arXiv:1205.3005)."}, "notes": ["The bands, and so the gap, were made self-consistent with spin–orbit coupling, with no atom moved.", "Coordinates of k are in the reciprocal axes of the conventional cell.", "The remaining notes are on the crystal's structure and ground state.", "The gap in r²SCAN is typically 20 to 30% too narrow, by our tests."], "values": {"r²SCAN_gap_without_the_coupling_eV": 4.3, "r²SCAN_gap_with_the_coupling_eV": 4.23, "valence_top_at": "near k = (0.25, 0.25, 0)", "conduction_bottom_at": "Γ", "valence_spin_splitting_meV": 18, "conduction_spin_splitting_meV": 0, "conduction_spin_splitting_coefficient_α_eV_Å": "under 0.05"}, "structure": {"cell": {"a": 8.524, "c": 11.911}, "sites": [["Na", "18b", 0.0051, 0.3224, 0], ["P", "6a", 0, 0, 0.2903], ["O", "18b", 0.1597, 0.4954, 0.4938], ["Se", "6a", 0, 0, 0.101]], "relaxed_in": "r²SCAN", "starting_structure": "a calculated one, made by putting other elements into a structure from the Materials Project or the Crystallography Open Database and relaxing it with the learned potential PET-OMat"}, "ground_state": {"method": "r²SCAN", "program": "dft", "energy_above_hull_meV_per_atom": 0, "magnetic_order": "none"}, "notes_on_the_results": {"notes": ["Without the coupling, neither edge is a threefold level that lies clear of the other bands, so no split-off energy is given.", "Spins at the valence edge: the band's two branches lie 18 meV apart. The edge is a valley away from the k-points at which time reversal makes them meet, so it has no linear coefficient.", "Spins at the conduction edge: the band's two branches lie within 1 meV of each other. Near Γ they have no splitting that is linear in k, or one with a coefficient under 0.05 eV Å. The fit gives about 0.046, which is too small to be resolved here."]}, "run_times": {"this_property": ["r²SCAN+SOC single point with band energies (16 atoms, 50 k-points, with a search for the band edges over many further k-points): 34 s on 16 vCPUs (AMD EPYC)."]}}